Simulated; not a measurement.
{"formula": "Co2GeAs", "space_group": "P2_1/c", "property": "optical response and colour of a metal", "method": {"name": "r²SCAN", "program": "dft", "known_error": "In our tests on 21 metals, its reflectance near 633 nm missed the measured one by 4 percentage points in the median, but by 19 to 28 in copper, TiN and AuAl₂, and in an earlier test by 38 in VN."}, "notes": ["The spectrum is that of independent particles, without local fields or spin–orbit coupling. The free electrons' damping isn't calculated, but taken as 0.1 eV. The transitions between bands are smeared by 0.1 eV, and their lifetimes, which would smooth peaks and dips, are left out.", "A reflectance is a flat surface's at normal incidence, and the colour is that of its mirror reflection in daylight. They and ε are means over polarisations. The film is free-standing and has that mean ε, and the sunlight is AM1.5G. The sphere is far smaller than the wavelength, and a value for a range is a mean over photon energy.", "The lowest plasmon is taken as the first energy at which ε₁ rises through zero with an ε₂ under 2, or under 5 if that zero is sharp. The strongest peak of energy loss can lie far higher. Over 8 eV ε₁ often grazes zero, so the plasmon can be many eV wide, and another zero could have counted. Its energy hasn't been tested against measurement."], "structure": {"cell": {"a": 6.818, "b": 5.854, "c": 5.187, "beta": 90}, "sites": [["Co", "4e", 0.1169, 0.2035, 0.4973], ["Co", "4e", 0.3666, 0.7006, -0.0002], ["Ge", "4e", 0.3795, 0.0886, 0.197], ["As", "4e", 0.1296, 0.5773, 0.3044]], "relaxed_in": "r²SCAN", "starting_structure": "a calculated one from the Alexandria database"}, "values": {"unscreened_plasma_energy_of_free_electrons_eV": 2.97, "least_unscreened_plasma_energy_over_polarisations_eV": 2.23, "polarisation_of_plasmon_and_onset": "in the direction in which the crystal conducts best", "lowest_plasmon_eV": 20.69, "interband_onset_eV": null, "reflectance_percent": {"450 nm": 43, "550 nm": 47, "633 nm": 52, "650 nm": 52}, "permittivity_at_633_nm": {"ε1": 4.8, "ε2": 19}, "interband_ε2": {"0.5 eV": 12, "0.75 eV": 14, "1 eV": 21, "1.25 eV": 26, "1.5 eV": 31, "2 eV": 19, "3 eV": 14, "5 eV": 17}, "colour_CIELAB": {"L*": 74, "a*": 3, "b*": 5, "C*": 6}, "sunlight_absorbed_by_an_opaque_piece_percent": 49, "daylight_through_a_10_nm_film_percent": 27, "width_of_hyperbolic_range_eV": 0.05, "absorption_of_a_small_sphere_in_water_um2_per_um3": {"400 to 700 nm": 12, "700 to 1350 nm": 3.3}, "mean_interband_ε2_from_800_to_2500_nm": 21}, "ground_state": {"method": "r²SCAN", "program": "dft", "energy_above_hull_meV_per_atom": 0, "magnetic_order": "none"}, "notes_on_the_results": {"notes": ["The free electrons' plasma energy is 2.97 eV (3.9 along a, 2.6 along b and 2.2 along c). The plasmon is given for light polarised in the direction in which the crystal conducts best. That polarisation's ε₁ first rises through zero at 0.74 eV, but with an ε₂ of 20 that is too damped to count as a plasmon. The lowest zero that is sharp, or has little loss, is the plasmon at 20.69 eV.", "Up to 8 eV, the mean ε₂ of the transitions between bands has local peaks of 32 at 1.5 eV and 17 at 4.7 eV. For light polarised in the direction in which the crystal conducts best, the ε₂ of the transitions between bands is already over 1 at 0.3 eV, the lowest energy that is looked at, so no onset is given. A clear window, in which it stays under 1 just above the plasmon, is looked for only where the plasmon lies under 5 eV.", "At 633 nm, by axis, ε is −1.2 + 21i along b, 0.84 + 19i along a and 15 + 18i along c. Depending on the polarisation, the reflectance runs from 47 to 56%, a contrast of 9 points.", "The absorption of a small sphere of it in water has no strong, clear peak between 0.5 and 5 eV, but rises to 31 μm² per μm³ by 5 eV. The sphere's plasmon needs ε₁ near −3.5 and a small ε₂.", "From 0.47 eV to 0.52 eV the crystal is hyperbolic: ε₁ is negative for one polarisation and positive for another, and in both larger in size than ε₂. The loss matters least at 0.49 eV, where ε is −40 + 34i along a and 20 + 17i along b. Its lower end is set by the positive ε₁, and just beyond it ε is 16 + 17i along b. Its upper end is set by the negative ε₁, and just beyond it ε is −29 + 30i along a."]}, "run_times": {"this_property": ["r²SCAN single point with independent-particle optics (16 atoms, 300 k-points, 150-point k-mesh for the optics, 233 bands, k·p interpolation between the k-points): 2.5 min on 16 vCPUs (Intel Xeon)."]}}